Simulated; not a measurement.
{"formula": "Cu2ZnSiSe4", "space_group": "I-4", "property": "Seebeck coefficient against doping and temperature", "of": {"carriers": "electrons"}, "method": {"name": "Boltzmann equation at a constant relaxation time, on r²SCAN's bands with spin–orbit coupling", "program": "The DFT code and BoltzTraP2 26.3.1", "known_error": "In our only tests with gaps over 1 eV in r²SCAN, on three oxides and TiCoSb, whose gaps reach 2.2 eV, it fell short of all 14 measured coefficients, typically by a third."}, "notes": ["BoltzTraP2 interpolated the bands from 245 k-points that symmetry leaves distinct, and misses further points near the edges by about 1 meV.", "Each mass is that of one parabolic band with as many electrons and the same conductivity or Seebeck coefficient.", "The values without an axis are for grains of all orientations side by side.", "While one sign of carrier conducts, the coefficient depends on how the relaxation time changes with energy, and not on its length. The second set of values has scattering in proportion to the density of states, which in doped crystals missed measurements by more, nearly always falling short, and sometimes had the wrong sign.", "Doping only moves the Fermi level in the static crystal's bands, which is crude at 10²¹ per cm³. Phonon drag and polarons are left out, and whether the crystal can be so doped or so heated isn't calculated.", "The remaining notes are on the crystal's structure and ground state.", "r²SCAN puts Cu's and Ag's filled d levels too high, so such a compound's gap is typically 0.6 to 1.1 eV too narrow, and can close."], "caution": "Some of these results are doubtful; see the notes after them.", "structure": {"cell": {"a": 5.56, "c": 10.938}, "sites": [["Cu", "2a", 0, 0, 0], ["Cu", "2c", 0, 0.5, 0.25], ["Zn", "2b", 0, 0, 0.5], ["Si", "2d", 0, 0.5, 0.75], ["Se", "8g", 0.2368, 0.2553, 0.8709]], "relaxed_in": "r²SCAN", "starting_structure": "a calculated one from the Materials Project"}, "values": {"net_doping_per_cm3": [1e+18, 1e+19, 1e+20, 1e+21], "seebeck_coefficient_microvolt_per_K": {"300 K": [-241, -88, -35, null], "600 K": [-335, -157, -77, null], "900 K": [-405, -222, -121, null]}, "seebeck_coefficient_with_scattering_by_density_of_states_microvolt_per_K": {"300 K": [-189, -49, 29, null], "600 K": [-273, -99, 21, null], "900 K": [-327, -141, 1, null]}, "seebeck_coefficient_by_axis_microvolt_per_K": {"a": {"300 K": [-242, -88, -36, null], "600 K": [-335, -157, -80, null], "900 K": [-406, -224, -128, null]}, "c": {"300 K": [-241, -87, -33, null], "600 K": [-334, -157, -70, null], "900 K": [-401, -218, -106, null]}}, "conductivity_over_relaxation_time_1e18_per_ohm_m_s": {"300 K": [0.19, 1.7, 11, null], "600 K": [0.17, 1.6, 10, null], "900 K": [0.15, 1.4, 9.1, null]}, "conductivity_over_relaxation_time_by_axis_1e18_per_ohm_m_s": {"a": {"300 K": [0.19, 1.7, 11, null], "600 K": [0.17, 1.6, 10, null], "900 K": [0.15, 1.4, 9.4, null]}, "c": {"300 K": [0.19, 1.7, 10, null], "600 K": [0.17, 1.6, 9.8, null], "900 K": [0.14, 1.3, 8.6, null]}}, "undoped_seebeck_coefficient_microvolt_per_K": {"600 K": -663, "900 K": -442}, "undoped_seebeck_coefficient_with_scattering_by_density_of_states_microvolt_per_K": {"600 K": -898, "900 K": -578}, "undoped_seebeck_coefficient_by_axis_microvolt_per_K": {"a": {"600 K": -679, "900 K": -453}, "c": {"600 K": -630, "900 K": -420}}, "undoped_conductivity_over_relaxation_time_1e18_per_ohm_m_s": {"600 K": 0.00012, "900 K": 0.0086}, "undoped_conductivity_over_relaxation_time_by_axis_1e18_per_ohm_m_s": {"a": {"600 K": 0.00012, "900 K": 0.0086}, "c": {"600 K": 0.00012, "900 K": 0.0086}}, "undoped_carriers_of_each_sign_per_cm3": {"600 K": 620000000000000.0, "900 K": 5.1e+16}, "fermi_level_above_the_conduction_band_bottom_eV": {"300 K": [0.0, 0.11, 0.4, null], "600 K": [-0.07, 0.08, 0.37, null], "900 K": [-0.16, 0.04, 0.32, null]}, "conductivity_mass_in_electron_masses": {"300 K": [0.15, 0.17, 0.27, null], "600 K": [0.17, 0.18, 0.28, null], "900 K": [0.19, 0.21, 0.31, null]}, "seebeck_mass_in_electron_masses": {"300 K": [0.14, 0.14, 0.25, null], "600 K": [0.14, 0.15, 0.29, null], "900 K": [0.17, 0.18, 0.33, null]}, "highest_power_factor_over_relaxation_time_1e10_W_per_m_K2_s": {"300 K": 3.3, "600 K": 11, "900 K": 24}, "doping_at_that_power_factor_per_cm3": {"300 K": 2e+20, "600 K": 3e+20, "900 K": 4e+20}, "seebeck_coefficient_at_that_power_factor_microvolt_per_K": {"300 K": -42, "600 K": -76, "900 K": -105}, "with_a_coefficient_of_at_least_100_microvolt_per_K": {"highest_power_factor_over_relaxation_time_1e10_W_per_m_K2_s": {"300 K": 1.4, "600 K": 4.0}, "doping_at_that_power_factor_per_cm3": {"300 K": 4e+18, "600 K": 2e+19}, "seebeck_coefficient_at_that_power_factor_microvolt_per_K": {"300 K": -137, "600 K": -125}}, "gap_of_these_bands_eV": 1.09}, "ground_state": {"method": "r²SCAN", "program": "dft", "energy_above_hull_meV_per_atom": 0, "magnetic_order": "none"}, "notes_on_the_results": {"notes": ["The bands have a gap of 1.09 eV, against a gap of 1.12 eV without spin–orbit coupling.", "Within 0.3 eV of their bottom, the conduction bands have minima at Γ (one valley).", "The undoped values hang on the gap, and the coefficient above all on the assumption that electrons and holes have the same relaxation time. At 600 and 900 K they hold only for a perfect crystal, since a real one's defects can outnumber so few carriers. At 600 K the coefficient can be tens of μV/K off, since the sums count no state over 18 kT from the Fermi level. At 300 K the gap is too wide for the sums to give them.", "A null Seebeck coefficient at one doping is where the Fermi level would lie over 0.5 eV beyond the gap, which wasn't calculated.", "The highest power factor is sought among the dopings of 10¹⁷ to 10²¹ per cm³ that give the coefficient the carriers' own sign, and leave the Fermi level within 0.5 eV of the gap. At 300, 600 and 900 K it is still rising at one of those limits. At 300 and 600 K its coefficient is under 100 μV/K in size, so the carriers' own conduction of heat would leave a poor thermoelectric."]}, "run_times": {"this_property": ["r²SCAN+SOC single point with band energies, 4 runs (8 atoms, 4×4×4 k-mesh): from 11 s (bands at 15 k-points) to 31 s (bands at 114 k-points) on 16 vCPUs (AMD EPYC), summing to 88 s.", "BoltzTraP2, band interpolation and Boltzmann transport (8 atoms, 14 bands, 245 irreducible k-points): 23 s on 4 vCPUs (AMD EPYC).", "BoltzTraP2, band interpolation and search for valleys (8 atoms, 14 bands, 245 irreducible k-points): 17 s on 4 vCPUs (AMD EPYC).", "Together these used 26 vCPU-minutes."]}}